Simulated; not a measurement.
{"title": "Diffusion of Fe through OsAl, by Os vacancies", "series": ["Fe in intermetallic compounds, on a host atom's site", "Guests in OsAl, on the Os site"], "method": "Plane-wave PAW DFT in our DFT code, in a neutral periodic cell of the ideal crystal, of fixed size, at 0 K, with no zero-point energy or spin–orbit coupling. The learned potential PET-MAD-S 1.6 proposed starting structures, and gives none of the values. r²SCAN relaxed them with quicker settings: a 2×2×2 k-mesh, a smearing of 0.2 eV, coarser grids, larger cores for a host's late metals, and plane waves that fade out around 390 eV. r²SCAN's energies are single points at those structures, on a 5×5×5 mesh (interpolated from a coarser one) with that cutoff at 570 eV and a search for lower electronic and magnetic states, and are extrapolated from a smearing of 0.1 eV to none. PBEsol, RPBE and optB86b-vdW gave single points on the coarse mesh, with spin only where r²SCAN has moments and with those structures stretched to each one's own lattice, and take r²SCAN's correction for the mesh.", "search": "The potential found 8 forms and tried 39 paths between them. r²SCAN then made 9 relaxations, screened the saddles that could matter by single points, and made 7 climbing-image elastic bands, from bent starts. No saddle's vibrations were calculated. The search allows one vacancy, within 5.4 Å of the guest, and at most one host atom on a wrong site, so it leaves out clusters of vacancies. This is diffusion through the perfect lattice, while in a real film grain boundaries are often much faster.", "definitions": "The migration barrier is the highest saddle of the lowest path found on which the guest can travel without end, over the defect's lowest form. The pair has to travel as a whole, so the vacancy must also get round the guest, or leave it and come back. A binding energy is positive where the two attract. The activation energies are the highest saddle over the lone guest on its site, with and without the cost of making the vacancy, and hold at low temperature while few guests are paired. But where a vacancy costs less than the binding energy, most guests on these sites are paired in equilibrium, so the one with equilibrium vacancies counts from the pair, and equals the migration barrier. Clusters aren't allowed for. A guest that prefers another sort of site has to pay that difference too. A removed host atom goes to a reservoir at either of two limits. Each is where the host meets that pure element (hexagonal close-packed Os; face-centred cubic Al) or, if that comes first, where the other element's vacancies cost nothing. Each method has its own limits, which are named as in r²SCAN. These are outer bounds, which ignore antisites, the host's other compounds and any that the guest would form. A relaxation volume is by how much the defect would swell a free crystal, and directions are on the conventional cell's three axes.", "known_errors": "Against measurements, the main method's activation energies with equilibrium vacancies, taken at a pure element's chemical potential or midway between the two and not at these records' narrower limits, were 51% off on average (2.25 eV, and at worst 101% too high, for Mo in MoSi₂) for 10 cases in TiC, ZrC, NbC, NiAl, MoSi₂, TiSi₂, CoSi₂ and TiN, and 9 were too high. That misses our mark for the values. The other functionals erred alike. The cell's size and the search's limits explain a part. The rest, which wasn't tested, is probably that real samples are off stoichiometry, and diffuse by clusters of defects or along boundaries. So diffusion in a real film may be many decades faster. The barrier wasn't checked apart from the other terms. In tests, a final mesh 1.6 times as dense moved 9 barriers by 0.01 eV on average (0.4% of their size, and 0.03 eV at most), and 21 vacancies' formation energies by 0.03 eV on average (1.4% of their size, and 0.13 eV at most). Cells of twice the size moved 14 barriers by 0.09 eV on average (3.0% of their size, and 0.39 eV at most), and 12 vacancies' formation energies by 0.07 eV on average (2.3% of their size, and 0.29 eV at most). VASP in our DFT code's place moved 7 barriers by 0.01 eV on average (0.3% of their size, and 0.02 eV at most), and 4 vacancies' formation energies by 0.01 eV on average (0.3% of their size, and 0.02 eV at most). The search can miss a lower path or form. Of 53 routes that a test searched again, twice as hard and with other potentials, 4 ended with a saddle or a resting form over 0.1 eV lower, and 2 with one that much higher, by up to 23% of the barrier. Binding energies are less sure in proportion. The denser mesh moved 7 of them by 0.03 eV on average (9% of their size, and 0.06 eV at most), and the larger cells moved 10 by 0.04 eV (10%, and 0.14 eV at most).", "doubts": ["Some of these results are doubtful; see the notes after them."], "host": {"name": "OsAl", "structure": "CsCl type", "space_group": "Pm-3m (221)", "r²SCAN lattice constants, Å": [2.998, 2.998, 2.998], "r²SCAN bulk modulus, GPa": 253, "supercell": "108 sites, at least 12.72 Å from their images", "formation energy, eV per atom": {"r²SCAN": -0.44, "PBEsol": -0.35, "RPBE": -0.36, "optB86b-vdW": -0.37}, "r²SCAN mean Bader charges, e": {"Os": -2.29, "Al": 2.29}, "r²SCAN chemical potentials, in eV from the pure elements'": {"Os-rich": {"Os": 0.0, "Al": -0.89}, "Al-rich": {"Os": -0.89, "Al": 0.0}}}, "values": {"migration barrier, eV": {"r²SCAN": 2.9, "PBEsol": 2.85, "RPBE": 2.67, "optB86b-vdW": 2.67}, "vacancy's formation energy, eV": {"against pure Os": {"r²SCAN": 1.46, "PBEsol": 1.39, "RPBE": 1.25, "optB86b-vdW": 1.36}, "Os-rich": {"r²SCAN": 1.46, "PBEsol": 1.39, "RPBE": 1.25, "optB86b-vdW": 1.36}, "Al-rich": {"r²SCAN": 0.57, "PBEsol": 0.69, "RPBE": 0.53, "optB86b-vdW": 0.63}}, "activation energy with equilibrium vacancies, eV": {"Os-rich": {"r²SCAN": 4.24, "PBEsol": 4.17, "RPBE": 3.83, "optB86b-vdW": 3.96}, "Al-rich": {"r²SCAN": 3.35, "PBEsol": 3.47, "RPBE": 3.11, "optB86b-vdW": 3.22}}, "binding energy of the lowest pair, eV": {"r²SCAN": 0.13, "PBEsol": 0.07, "RPBE": 0.09, "optB86b-vdW": 0.08}, "activation energy at a fixed concentration of vacancies, eV": {"r²SCAN": 2.78, "PBEsol": 2.78, "RPBE": 2.58, "optB86b-vdW": 2.59}, "r²SCAN binding energy of a pair 5.19 Å apart, partly with the quicker settings, eV": 0.03, "the path's highest hop that moves the guest": {"in which": "the guest moves 2.48 Å and an atom of Al moves 2.47 Å", "its top over the lowest pair, eV": {"r²SCAN": 2.24, "PBEsol": 2.22, "RPBE": 2.05, "optB86b-vdW": 2.14}}, "directions": "That barrier is for travel in all three dimensions.", "agreement": "r²SCAN, PBEsol, RPBE and optB86b-vdW put the migration barrier from 2.67 to 2.90 eV, a spread of 8% of r²SCAN's value."}, "rates": {"about": "Each is log₁₀ of a rate in s⁻¹, as ν exp(−E/kT) with that functional's energy. ν is 2.8 THz, the frequency in a sine-shaped well of the limiting hop's r²SCAN height, length and mass. That leaves out the entropy and the number of equivalent hops, which can add two or more decades, and an error of 0.1 eV is 0.75 decades at 400 °C.", "one pair's passages over the highest saddle": {"100 °C": {"r²SCAN": -26.8, "PBEsol": -26.1, "RPBE": -23.6, "optB86b-vdW": -23.6}, "400 °C": {"r²SCAN": -9.3, "PBEsol": -8.9, "RPBE": -7.5, "optB86b-vdW": -7.5}, "800 °C": {"r²SCAN": -1.2, "PBEsol": -0.9, "RPBE": -0.1, "optB86b-vdW": -0.1}}}, "the lowest form, in r²SCAN": {"form": "The guest is on a site of Os, 0.16 Å from its centre. Empty site: Os (3.2 Å from the guest).", "guest's nearest atoms' distances, Å": {"Al": [2.61, 2.61, 2.61, 2.61, 2.74, 2.74, 2.74, 2.74], "Os": [2.79, 2.9, 2.9, 2.9, 2.9]}, "guest's Bader charge, e": -0.13, "guest's Bader volume, Å³": 14.3, "guest's moment, μB": 2.72, "relaxation volume, Å³": -0.9, "atoms around the guest (x y z from it, Å)": "Al -1.56 -1.56 -1.40; Al 1.56 -1.56 -1.40; Al 1.56 1.56 -1.40; Al -1.56 1.56 -1.40; Al -1.52 -1.52 1.70; Al 1.52 1.52 1.70; Al 1.52 -1.52 1.70; Al -1.52 1.52 1.70; Os 0.00 0.00 -2.79; Os 0.00 -2.90 0.16; Os 2.90 0.00 0.16; Os 0.00 2.90 0.16; Os -2.90 0.00 0.16"}, "the highest saddle, in r²SCAN": {"on a hop in which": "an atom of Os moves 3.07 Å", "that atom's nearest atoms' distances, Å": {"Al": [2.4, 2.4, 2.41, 2.42]}, "guest's nearest atoms' distances, Å": {"Al": [2.49, 2.52, 2.62, 2.62, 2.63, 2.69, 2.7, 2.7], "Os": [2.8, 2.83, 2.83, 3.06, 3.06, 3.17]}, "guest's Bader charge, e": -0.34, "guest's Bader volume, Å³": 13.9, "guest's moment, μB": 2.45, "relaxation volume, Å³": 1.1, "atoms around the guest (x y z from it, Å)": "Al -1.35 1.58 -1.36; Al 1.45 -1.48 1.44; Al 1.44 1.66 1.43; Al -1.66 -1.43 1.44; Al 1.45 -1.43 -1.66; Al -1.66 -1.32 -1.66; Al -1.58 1.65 1.44; Al 1.44 1.65 -1.58; Os -0.11 -2.79 -0.11; Os -0.08 0.10 2.82; Os 2.83 0.10 -0.08; Os -3.05 0.16 -0.09; Os -0.09 0.16 -3.06; Os -0.04 3.17 -0.04"}, "path": {"about": "Energies here are r²SCAN's with the quicker settings, over form A, which is the lowest with the final ones. These hops can be repeated without end, and each round advances the guest by 2.12 Å along [1 -1 0] on average.", "forms": {"A": {"energy, eV": 0.0, "form": "The guest is on a site of Os, 0.16 Å from its centre. Empty site: Os (3.2 Å from the guest)."}, "B": {"energy, eV": 0.07, "form": "The guest is on a site of Os, 0.03 Å from its centre. Empty site: Os (4.2 Å from the guest)."}, "C": {"energy, eV": 0.1, "form": "The guest is on a site of Os, 0.04 Å from its centre. Empty site: Os (5.1 Å from the guest)."}, "D": {"energy, eV": 0.72, "form": "The guest is on a site of Al, 0.1 Å from its centre. Empty or shared site: Os (2.5 Å from the guest). An atom of Al (2.6 Å from the guest) stands on a site of Os."}}, "hops": [{"from": "B", "to": "C", "in which": "an atom of Os moves 3.07 Å", "top, eV": 2.98}, {"from": "C", "to": "B", "in which": "an atom of Os moves 3.07 Å", "top, eV": 2.98}, {"from": "B", "to": "D", "in which": "the guest moves 2.48 Å and an atom of Al moves 2.47 Å", "top, eV": 2.31}, {"from": "D", "to": "D", "in which": "an atom of Al moves 2.43 Å and an atom of Al moves 2.43 Å", "top, eV": 2.09}, {"from": "D", "to": "B", "in which": "the guest moves 2.48 Å and an atom of Al moves 2.47 Å", "top, eV": 2.31}]}, "notes_on_the_results": {"doubts": ["A host atom's hop limits the path, and atoms can take wrong sites well under its top. Cycles with two host atoms on wrong sites weren't tried, so the barrier is an upper bound."]}, "run_times": ["r²SCAN relaxation of the perfect supercell, in our DFT code (108 atoms): 31 s on 16 vCPUs (AMD EPYC).", "r²SCAN single points at the full cutoff, on the fine mesh with a search for lower electronic states, and on the coarse mesh, in our DFT code, 8 runs (107 to 108 atoms): 34 to 45 s each on one H100.", "single points in PBEsol, RPBE, optB86b-vdW, in our DFT code, 4 runs (107 to 108 atoms): 16 to 106 s each on one H100.", "relaxations of a reference crystal or molecule in each functional, in our DFT code, 8 runs (1 to 2 atoms): 6 to 29 s each on 8 vCPUs (AMD EPYC).", "a search for forms and paths with the learned potential PET-MAD-S 1.6, which only proposes structures (107 atoms): 481 s on 8 vCPUs (Intel Xeon).", "a stretch of the search for the lowest path, which is many r²SCAN relaxations and elastic bands, in our DFT code (107 atoms): 216 s on one H100.", "a search for single sites' forms with the learned potential PET-MAD-S 1.6, which only proposes structures, 2 runs (107 to 108 atoms): 89 to 306 s each on 4 vCPUs (AMD EPYC, Intel Xeon).", "r²SCAN relaxations of one site, in our DFT code, 2 runs (107 to 108 atoms): 28 to 571 s each on 8 vCPUs (AMD EPYC, AMD EPYC 9755)."]}